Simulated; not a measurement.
{"formula": "InAs", "space_group": "F-43m", "property": "point defect", "of": {"defect": "interstitial Ru"}, "method": {"name": "r²SCAN+rVV10 supercell at one k-point, searched from several starting structures in PBEsol, corrected for its size, and set against HSE06's band edges, with the energies of the states that are stable or nearly so from a larger supercell of 128 atoms", "program": "VASP 6.6.1, with our DFT code for the band edges and the permittivity, and pydefect 0.10.1 for the correction", "known_error": "Twenty-nine levels of Ti to Cu, nearly all in tetrahedral semiconductors, were 0.2 eV from measured ones on average, but both in gaps of over 3.5 eV were 0.8 too high; formation energies were 0.5 eV off for Schottky and Frenkel pairs, nearly all in halides, and a like calculation of neutral oxygen vacancies was 0.8 eV off; those tests had no larger supercell and no 4d or 5d guest. This method failed a later check on impurities in Ge, which was that check's only host with a gap under 1 eV. It missed 7 of 21 measured levels, and we allowed at most a fifth. With each missed one put at a band edge, it was off by 24% of the gap on average, and a guess of mid-gap by 23%. That leaves out 9 more, which it hadn't settled or hadn't been run for."}, "notes": ["Charges from +4 to −4 were calculated, in a supercell of 54 atoms whose images lie 12.9 Å apart. There, at one mean-value k-point, away from Γ, VASP relaxed 35 defect structures with PBEsol, and then, with r²SCAN+rVV10, the best at each charge that the defect held. A relaxation stops, often at its first step in the second functional, once it is predicted to gain under 4 meV more in the first or 8 meV in the second, and that gain is counted. One that runs out of steps may have up to 50 meV left. The size correction (after Kumagai and Oba) uses a static permittivity of 14.9, from our DFT code's perturbation theory with r²SCAN. That functional gives this crystal a direct gap of only 0.15 eV, so the permittivity is a rough one, from a coarse k-mesh that avoids the points of high symmetry."], "caution": "Some of these results are doubtful; see the notes after them.", "structure": {"cell": {"a": 6.082}, "sites": [["In", "4a", 0, 0, 0], ["As", "4c", 0.25, 0.25, 0.25]], "relaxed_in": "r²SCAN+rVV10", "starting_structure": "a measured one from the Crystallography Open Database"}, "values": {"host_band_gap_eV": 0.43, "stable_charges": [2, 1, 0], "further_charges_may_be_stable": true, "transition_levels": [{"charges": "+2/+1", "above_valence_band_eV": 0.04, "below_conduction_band_eV": 0.38}, {"charges": "+1/0", "above_valence_band_eV": null, "below_conduction_band_eV": null}], "formation_energy_with_fermi_level_at_valence_band_top_eV": {"+4": 3.72, "+3": 3.34, "+2": 3.06, "+1": 3.11, "0": null}, "formation_energy_with_fermi_level_in_mid_gap_eV": 3.32, "growth_for_these_energies": {"favours_the_defect": "most", "chemical_potentials_from_elements_at_0_K_eV": {"Ru": -0.34}, "in_equilibrium_with": ["solid RuAs₂ from the Materials Project", "solid RuIn₃ from the Materials Project"]}}, "ground_state": {"method": "r²SCAN+rVV10", "program": "our DFT code", "energy_above_hull_meV_per_atom": 0, "magnetic_order": "none"}, "notes_on_the_results": {"notes": ["Aligned by the mean electrostatic potential, HSE06's valence-band top lies 0.14 eV below r²SCAN+rVV10's, and its conduction-band bottom 0.16 eV above r²SCAN+rVV10's, whose gap is 0.13 eV with the supercell's settings. Unless it is said below, a deep level stays put while those edges move, so its depth changes by that edge's shift.", "With r²SCAN+rVV10, VASP also relaxed the states that are stable or nearly so in a larger supercell, of 128 atoms whose images lie 17.2 Å apart, and corrected them likewise. That changed their energies by +0.19 eV at +3, +0.11 eV at +2, +0.02 eV at +1, +0.10 eV at +1 with the electron trapped and +0.12 eV at 0. The results include those changes, while the structures and any other state's energy are the first cell's. Counting from the valence-band top, the first cell alone gave (+2/+1) at 0.13 eV; (+1/0) not settled.", "The level (+1/0) isn't given: a further electron may well be held like the one before it, but this method can't show how deeply. It isn't known whether the defect can turn negative.", "At a charge of +2, it has 4 As at 2.43 to 2.59 Å and 3 In at 2.84 to 2.89 Å. At a charge of +1, with three unpaired electrons and 80% of the atoms' spin on one Ru, it has 4 As at 2.59 to 2.69 Å and 5 In at 2.78 to 3.14 Å.", "From its element at 0 K, whatever else that would form, it costs 0.34 eV less.", "Where Ru has a partly filled d or f shell, its levels are less sure, since r²SCAN misplaces such a shell. The spin isn't settled, since in the first supercell, with two unpaired electrons the charge of +2 lies only about 0.01 eV higher than with none; and with one unpaired electron the charge of +1 lies only about 0.06 eV higher than with three. That near the valence-band top, and at so high a charge, (+2/+1) may not lie in the gap at all, given the error of the correction for the cell's size.", "These further numbers aren't settled. By r²SCAN+rVV10's own states, at +4, +3, +2, +1, 0, −1, −2, −3 and −4, (+1/0) lies 0.33 eV inside the conduction band.", "These numbers aren't settled, and are only for information. With the Fermi level at the valence-band top, the formation energy came out at 3.53 eV or less at a charge of 0. A bound isn't a run's energy, but that of the next charge with a weakly bound carrier added.", "With the Fermi level at the valence-band top, the formation energy is 4.92 eV at a charge of −1, 6.47 eV at −2, 8.37 eV at −3 and 10.27 eV at −4. By these runs those charges are never stable, and in a larger cell the defect may not keep them.", "At a charge of +4 and +3, where it isn't stable, the last carriers may be the band's own, which only so small a cell holds near the defect. The size correction reaches 2.1 eV in the first supercell, so the energy at a charge of +4 is less sure. The level (+2/+1) lies inside r²SCAN's own valence band, and would leave the gap if it moved with that edge to HSE06's. Each charge's spin was chosen at a k-point that splits degenerate levels, and in PBEsol unless another came close there, so a higher one may be the true one. Only its likeliest places were calculated, so a lower one may have been missed. Only the nearest neighbours are listed, so longer bonds may be left out.", "The functionals r²SCAN+rVV10, HSE06 and DD-RSH-CAM agree that this defect can turn positive (a donor level), but not on its charges: in r²SCAN+rVV10 it is stable at a charge of +2, +1 and 0; in HSE06 and DD-RSH-CAM at +1 and 0. A level counts here however deep it is, and needn't dope the crystal. Further charges may be stable in each. No level has a value in two of them. These results aren't independent: each hybrid starts from r²SCAN+rVV10's structures and spins and tries no other charge, and r²SCAN+rVV10 takes HSE06's band edges.", "Across a series of dopants between the atoms in this crystal, r²SCAN+rVV10 and HSE06 only partly agree on the trend of the levels that both give as values. Among 6 dopants, 15 pairs of those levels have the same charges and lie at least 5% of the gap apart in some functional, and both put 11 of these pairs in the same order. That leaves out any level that one of them doesn't settle, on which they may agree less. On whether a dopant can turn positive, negative, both or neither anywhere in the gap, they agree for 11 of the 11 whose stable charges both give. DD-RSH-CAM has too few of those levels to be compared.", "The remaining notes are on the crystal's structure and ground state.", "In r²SCAN+rVV10, a gap as narrow as this crystal's is often half the real one, or less."]}, "run_times": {"this_property": ["Our DFT code, r²SCAN single point, 2 runs (2 atoms): 2 s (6×6×6 k-mesh) and 6 s (9×9×9 k-mesh) on 4 vCPUs (AMD EPYC 9R45).", "Our DFT code, r²SCAN single point with band energies, 4 runs (2 atoms, 7×7×7 k-mesh): from 3 s (bands at 2 k-points) to 5 s (bands at 4 k-points) on 4 vCPUs, summing to 16 s.", "Our DFT code, HSE06 single point with band energies, 2 runs (2 atoms, 7×7×7 k-mesh): 5 s (bands at 1 k-point) and 17 s (bands at 2 k-points) on 16 vCPUs (AMD EPYC).", "Our DFT code, r²SCAN DFPT permittivity and Born charges with their ground state (2 atoms, 5×5×5 k-mesh): 16 s on 4 vCPUs (Intel Xeon Platinum 8488C).", "Our DFT code, r²SCAN DFPT Γ-point phonons with their ground state (2 atoms, 5×5×5 k-mesh): 31 s on 4 vCPUs (Intel Xeon Platinum 8259CL).", "pydefect, finite-size charge corrections, 52 runs: 1 to 3 s each on 4 vCPUs, summing to 2.3 min.", "Its runs, timed or not, include those on the perfect crystal, and any on an element, but not those behind its hull of competing phases."]}}